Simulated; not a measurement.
{"formula": "C16H14N2O4S", "space_group": "P-1", "property": "refractive index and optical absorption", "method": {"name": "r²SCAN+rVV10 by independent particles, moved to HSE06's gap, without excitons, local fields, phonons or spin–orbit coupling", "program": "dft", "known_error": "In our tests on three crystals of molecules or rare-gas atoms the refractive index was 6 to 9% too high, partly because their relaxed cells are denser than the measured ones."}, "notes": ["Local fields, which are strong in a molecule or a molecular ion, would lower the index most along its bonds, and can halve the birefringence, though they hardly changed a carbonate's.", "The onsets rest on HSE06's gap, which is too narrow in such crystals, and leave out excitons, which lower a real edge and so take back much of that error, or reverse it. In our two tests, that gap lay 0.3 and 0.4 eV above the measured edge of absorption.", "Coordinates of k are in the reciprocal axes of the conventional cell.", "The remaining notes are on the crystal's structure and ground state.", "In a crystal of molecules, the gap in r²SCAN+rVV10 was typically 35 to 45% narrower than by G₀W₀ in our tests."], "caution": "Some of these results are doubtful; see the notes after them.", "structure": {"cell": {"a": 6.709, "b": 9.662, "c": 11.77, "alpha": 78.11, "beta": 74.24, "gamma": 80.86}, "sites": [["C", "2i", 0.0828, 0.0201, 0.2898], ["C", "2i", 0.1063, 0.7549, 0.3518], ["C", "2i", 0.1363, 0.9435, 0.6356], ["C", "2i", 0.1565, 0.6332, 0.2874], ["C", "2i", 0.1621, 0.4893, 0.3314], ["C", "2i", 0.1746, 0.8431, 0.1489], ["C", "2i", 0.1999, 0.6859, 0.1649], ["C", "2i", 0.2136, 0.3978, 0.248], ["C", "2i", 0.2524, 0.5962, 0.0812], ["C", "2i", 0.2589, 0.4502, 0.1254], ["C", "2i", 0.2856, 0.2318, 0.85], ["C", "2i", 0.2872, 0.378, 0.8147], ["C", "2i", 0.3424, 0.1434, 0.7633], ["C", "2i", 0.3436, 0.438, 0.6942], ["C", "2i", 0.4064, 0.2026, 0.6423], ["C", "2i", 0.404, 0.3493, 0.609], ["H", "2i", 0.1161, 0.0924, 0.2041], ["H", "2i", 0.1269, 0.4476, 0.4265], ["H", "2i", 0.1395, 0.8548, 0.5902], ["H", "2i", 0.1942, 0.0308, 0.3393], ["H", "2i", 0.1911, 0.0329, 0.5667], ["H", "2i", 0.222, 0.2843, 0.2798], ["H", "2i", 0.2354, 0.1848, 0.9437], ["H", "2i", 0.2391, 0.447, 0.8814], ["H", "2i", 0.2658, 0.9621, 0.8913], ["H", "2i", 0.2848, 0.6377, -0.014], ["H", "2i", 0.3011, 0.3757, 0.0631], ["H", "2i", 0.3392, 0.5525, 0.6688], ["H", "2i", 0.4498, 0.393, 0.5144], ["H", "2i", 0.456, 0.1365, 0.5737], ["O", "2i", 0.0624, 0.7563, 0.4587], ["O", "2i", 0.195, 0.9315, 0.0576], ["O", "2i", 0.2711, 0.7541, 0.8003], ["O", "2i", 0.4745, 0.1236, 0.3722], ["N", "2i", 0.1174, 0.8771, 0.2636], ["N", "2i", 0.3268, 0.9967, 0.802], ["S", "2i", 0.3299, 0.8815, 0.7172]], "relaxed_in": "r²SCAN+rVV10", "starting_structure": "a measured one from the Crystallography Open Database"}, "values": {"refractive_index_at_long_wavelengths": 1.78, "electronic_permittivity": 3.16, "refractive_index_at_589_nm": 1.83, "refractive_index_at_589_nm_by_polarisation": {"at 4° from a": 1.55, "nearly perpendicular to the ab plane": 1.94, "nearly perpendicular to the ac plane": 1.97}, "birefringence_at_long_wavelengths": 0.363, "birefringence_at_589_nm": 0.413, "abbe_number": 20, "onset_of_direct_absorption_at_1_per_μm_eV": 3.19, "onset_above_band_gap_eV": 0.04, "onset_of_direct_absorption_at_10_per_μm_eV": 4.5, "direct_absorption_at_589_nm_per_μm": 0, "efficiency_of_an_ideal_solar_cell_0.5_μm_thick_by_direct_absorption_percent": 1.4}, "ground_state": {"method": "r²SCAN+rVV10", "program": "dft", "energy_above_hull_meV_per_atom": 216, "magnetic_order": "none"}, "notes_on_the_results": {"notes": ["Every transition is moved up by 0.80 eV, which makes the least direct gap 3.16 eV, as in HSE06. That is also its band gap, to within 0.02 eV.", "The transition across r²SCAN+rVV10's least direct gap, at the zone-boundary point k = (0, 0, 0.5), is weak: its Kane energy 2|p|²/m is 0.06 eV, as a mean over polarisations. That is summed over the 2 transitions within about 0.03 eV of the lowest. The first transition at that point whose mean Kane energy is 1 eV or more lies 1.79 eV higher.", "Some polarisation reaches 1 per μm at 3.16 eV, but from 3.44 to 3.84 eV none does, and only at 4.17 eV do they all. The first polarisation lies at 38° from b and the last at 5° from c, 39° apart. In between, the strongest absorption falls back to 0.00 per μm, at 3.60 eV.", "Up to 10 eV, the mean ε₂, smoothed by 0.1 eV, has 5 peaks, of which the lowest in energy and the most prominent are 3.3 at 5.1 eV, 6.7 at 5.6 eV, 2.5 at 6.2 eV and 1.4 at 7.4 eV.", "Sunlight (AM1.5G) offers 1.2 mA/cm² above the band gap of 3.15 eV, of which a film 500 nm thick on a mirror, with no reflection at its front, absorbs 0.5. With only the radiative loss of a perfect absorber with that gap, a film's efficiency would be 1.4%.", "A weaker band lies below the main absorption, and the onset at 1 per μm may be either's.", "The remaining notes are on the crystal's structure and ground state.", "Its volume ends 6% smaller than in the measured structure from which it began. The calculation leaves out thermal and zero-point expansion."]}, "run_times": {"this_property": ["HSE06 single point with band energies (74 atoms, 12 k-points, bands at 6 k-points): 54 s on 32 vCPUs (Intel Xeon).", "r²SCAN+rVV10 single point with independent-particle optics (74 atoms, 24 k-points, 12-point k-mesh for the optics, 293 bands, k·p interpolation between the k-points): 37 s on 16 vCPUs (AMD EPYC).", "r²SCAN+rVV10 single point with independent-particle optics (74 atoms, 24 k-points, 1 k-point for the optics, 95 empty bands): 31 s on 16 vCPUs (AMD EPYC).", "Together these used 47 vCPU-minutes."]}}